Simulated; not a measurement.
{"series": "Sc in place of an atom near conductors' faces", "what_changes": "the face and the site", "about": "These values are gathered from the members' own records, and the series may have further members that aren't given here. A pair of members is compared in the methods that have both. The methods disagree on it if two put it in opposite orders, each by more than any stated margin, and it's otherwise too close to tell if one is within that margin. Signs are counted likewise. A percentage is null where the mean size is within the margin. Agreement between methods doesn't show that they're right.", "quantities": [{"quantity": "the formation energy at the inner site, in eV", "methods_and_checks": ["Plane-wave PAW DFT in VASP 6.6.1, with its usual datasets at 450 eV. rev-vdW-DF2 made the structures, from the proposals of the learned potential PET-MAD. RPBE, BEEF-vdW and r²SCAN+rVV10 are single points on those, with all lengths scaled to each one's own lattice. The face is an ideal one, in a small cell with no other defect, and energies are electronic unless they say otherwise. The outer site is that element's outermost, and the inner one the deepest that was calculated on the same sublattice, each with its depth under the face's outermost atoms. B, C, N, O, P, S, the halogens, Ga, As, In and Sb are counted from their hydrides less H2, H from H2, Mn from its free atom, and the rest from their solids. Our check against measurements, mostly quoted ones, had only lone atoms in pure metals, with no halogen and only two on a lattice site. It added the interstitials' zero-point energies. For the deepest H's energy against the enthalpy of solution in the bulk, in 14 cases (H), rev-vdW-DF2 was off by a mean 0.11 eV (24% of their mean size), and by 21% in the changes between them, which met our mark. The first figure is 42% in RPBE, 52% in BEEF-vdW and 23% in r²SCAN+rVV10. For the face's state against the deepest, beside the enthalpy of segregation, in 15 cases (C, S, Si and H), rev-vdW-DF2 was off by a mean 0.29 eV (23% of their mean size), and by 56% in the changes between them, which missed our mark. The first figure is 25% in RPBE, 25% in BEEF-vdW and 30% in r²SCAN+rVV10. Those on a lattice site were off by 0.70 eV (50%) and 0.75 eV (79%), against measurements that we had marked beforehand as weak."], "members": [{"member": "Al at 0.0 and 4.1 Å in CoAl(110)"}, {"member": "Al at 0.0 and 4.2 Å in NiAl(110)"}, {"member": "Al at 0.0 and 4.3 Å in RhAl(110)", "rev-vdW-DF2": 0.09}, {"member": "Al at 0.0 and 4.4 Å in IrAl(110)", "RPBE": 0.07, "BEEF-vdW": -0.04, "r²SCAN+rVV10": 0.06}, {"member": "Al at 0.0 and 4.7 Å in θ-CuAl₂(001)", "note": "The state at 0.0 Å may be a magnet, as its test with spin gave no usable energy."}, {"member": "Al at 0.0 and 4.9 Å in Al₃Sc(111)"}, {"member": "Al at 0.0 and 5.3 Å in Al₃Ta(110)"}, {"member": "Al at 0.0 and 5.4 Å in Al₃Ti(110)"}, {"member": "Al at 0.0 and 5.5 Å in γ-TiAl(110)", "rev-vdW-DF2": 1.52, "RPBE": 1.57, "BEEF-vdW": 1.56, "r²SCAN+rVV10": 1.77}, {"member": "Al at 0.0 and 5.7 Å in NiAl(100)", "note": "The clean slab may be a magnet, as its test with spin gave no usable energy.", "RPBE": 0.6}, {"member": "Al at 0.0 and 5.8 Å in RuAl(100)"}, {"member": "Co at 0.0 and 4.0 Å in Co(0001)", "rev-vdW-DF2": 0.1}, {"member": "Co at 0.1 and 4.3 Å in CoSi(100)", "note": "At 0.1 Å the guest lies 0.8 Å off the site, beside or over the vacancy, rather than in it. The clean slab may be a magnet, as its test with spin gave no usable energy.", "rev-vdW-DF2": 2.01, "RPBE": 2.1, "BEEF-vdW": 2.07, "r²SCAN+rVV10": 2.32}, {"member": "Co at 0.2 and 4.1 Å in CoAl(110)", "note": "At 0.2 Å the guest lies 0.9 Å off the site, beside or over the vacancy, rather than in it. The state at 2.1 Å may be a magnet, as its test with spin gave no usable energy.", "rev-vdW-DF2": 2.09, "RPBE": 2.06, "BEEF-vdW": 2.1, "r²SCAN+rVV10": 2.43}, {"member": "Co at 0.7 and 3.8 Å in CoSi₂(111)", "note": "At 0.7 Å the guest lies 0.8 Å off the site, beside or over the vacancy, rather than in it. At 3.8 Å the guest lies 0.8 Å off the site, beside or over the vacancy, rather than in it. The state at 0.7 Å isn't the lowest that was found. A structure with one of the film's atoms moved by over 1.5 Å lies 0.21 eV lower, in rev-vdW-DF2 on the structures' mesh, and such structures weren't sought for themselves. The state at 3.8 Å has one of the film's atoms 1.2 Å off its site, so its energy includes that rearrangement.", "rev-vdW-DF2": 1.86, "RPBE": 1.78, "BEEF-vdW": 1.74, "r²SCAN+rVV10": 1.82}, {"member": "Cu at 0.0 and 3.7 Å in Cu(110)", "r²SCAN+rVV10": 0.03}, {"member": "Cu at 0.0 and 4.1 Å in Cu(111)", "r²SCAN+rVV10": 0.0}, {"member": "Cu at 1.0 and 3.5 Å in θ-CuAl₂(001)", "note": "At 1.0 Å the guest lies 0.9 Å off the site, beside or over the vacancy, rather than in it. At 3.5 Å the guest lies 1.0 Å off the site, beside or over the vacancy, rather than in it. The state at 1.0 Å has a whole plane of the film shifted sideways by 0.3 Å, so its energy may depend on the slab's size. The state at 3.5 Å isn't the lowest that was found. A structure with whole planes of the film slid sideways lies 0.43 eV lower, in rev-vdW-DF2 on the structures' mesh, and such structures weren't sought for themselves.", "rev-vdW-DF2": 1.3, "RPBE": 1.25, "BEEF-vdW": 1.14, "r²SCAN+rVV10": 1.57}, {"member": "Ir at 0.0 and 3.8 Å in Ir(100)", "rev-vdW-DF2": -1.96, "RPBE": -1.78, "BEEF-vdW": -1.92, "r²SCAN+rVV10": -2.08}, {"member": "Ir at 0.0 and 4.4 Å in Ir(111)", "rev-vdW-DF2": -2.12, "RPBE": -1.91, "BEEF-vdW": -2.07, "r²SCAN+rVV10": -2.24}, {"member": "Ir at 0.0 and 4.6 Å in Ir(211)", "note": "The state at 0.0 Å may be a magnet, as its test with spin gave no usable energy.", "rev-vdW-DF2": -1.98, "RPBE": -1.78, "BEEF-vdW": -1.93, "r²SCAN+rVV10": -2.09}, {"member": "Ir at 0.3 and 4.4 Å in IrAl(110)", "rev-vdW-DF2": 1.26, "RPBE": 1.36, "BEEF-vdW": 1.37, "r²SCAN+rVV10": 1.55}, {"member": "Mo at 0.0 and 4.0 Å in Mo(321)", "RPBE": -0.02, "r²SCAN+rVV10": -0.07}, {"member": "Mo at 0.0 and 4.4 Å in Mo(110)", "RPBE": -0.08, "BEEF-vdW": -0.2}, {"member": "Mo at 0.0 and 4.6 Å in Mo(100)", "note": "The state at 0.0 Å may be a magnet, as its test with spin gave no usable energy.", "r²SCAN+rVV10": 0.5}, {"member": "Mo at 0.6 and 4.1 Å in Mo₃Si(110)", "BEEF-vdW": -0.01, "r²SCAN+rVV10": 0.01}, {"member": "Mo at 1.1 and 5.0 Å in tetragonal MoSi₂(112)", "rev-vdW-DF2": 1.27, "RPBE": 1.5, "BEEF-vdW": 1.46, "r²SCAN+rVV10": 1.73}, {"member": "Mo at 1.2 and 4.6 Å in hexagonal MoSi₂(10-11)"}, {"member": "N at 0.0 and 4.3 Å in TiN(100)", "note": "At 0.0 Å the guest lies 1.8 Å off the site, beside or over the vacancy, rather than in it. At 4.3 Å the guest lies 1.0 Å off the site, beside or over the vacancy, rather than in it. The state at 0.0 Å is 0.11 eV lower with spin in rev-vdW-DF2, with a moment of 2.4 μB. Every method's energy includes that gain, and the structure wasn't relaxed with it. The state at 0.0 Å isn't the lowest that was found. A structure with the guest over 2.4 Å from the site lies 0.72 eV lower, in rev-vdW-DF2 on the structures' mesh, and such structures weren't sought for themselves. The state at 2.1 Å may be a magnet, as its test with spin gave no usable energy. The state at 2.1 Å isn't the lowest that was found. A structure with one of the film's atoms moved by over 1.5 Å lies 5.71 eV lower, in rev-vdW-DF2 on the structures' mesh, and such structures weren't sought for themselves.", "rev-vdW-DF2": 9.83, "RPBE": 9.29, "BEEF-vdW": 9.53, "r²SCAN+rVV10": 10.6}, {"member": "Nb at 0.0 and 4.6 Å in Nb(110)", "rev-vdW-DF2": 0.6, "BEEF-vdW": 0.6}, {"member": "Ni at 0.0 and 4.0 Å in Ni(111)", "RPBE": -0.85, "r²SCAN+rVV10": -0.6}, {"member": "Ni at 0.0 and 4.4 Å in δ-Ni₂Si(100)", "note": "The clean slab may be a magnet, as its test with spin gave no usable energy. The state at 0.7 Å may be a magnet, as its test with spin gave no usable energy. The state at 3.8 Å has a whole plane of the film shifted sideways by 0.3 Å, so its energy may depend on the slab's size."}, {"member": "Ni at 0.1 and 5.0 Å in NiSi(010)", "note": "At 0.1 Å the guest lies 1.1 Å off the site, beside or over the vacancy, rather than in it. The state at 0.1 Å isn't the lowest that was found. A structure with one of the film's atoms moved by over 1.5 Å lies 0.05 eV lower, in rev-vdW-DF2 on the structures' mesh, and such structures weren't sought for themselves. The state at 3.3 Å isn't the lowest that was found. A structure with one of the film's atoms moved by over 1.5 Å lies 1.23 eV lower, in rev-vdW-DF2 on the structures' mesh, and such structures weren't sought for themselves.", "rev-vdW-DF2": 1.9, "RPBE": 1.93, "BEEF-vdW": 1.84, "r²SCAN+rVV10": 2.22}, {"member": "Ni at 0.2 and 4.2 Å in NiAl(110)", "note": "At 0.2 Å the guest lies 0.9 Å off the site, beside or over the vacancy, rather than in it.", "rev-vdW-DF2": 1.88, "RPBE": 1.86, "BEEF-vdW": 1.87, "r²SCAN+rVV10": 2.15}, {"member": "Ni at 0.3 and 4.0 Å in NiSi(111)", "note": "At 0.3 Å the guest lies 1.4 Å off the site, beside or over the vacancy, rather than in it. The state at 0.3 Å has one of the film's atoms 1.3 Å off its site, so its energy includes that rearrangement. The state at 1.7 Å has one of the film's atoms 1.3 Å off its site, so its energy includes that rearrangement. The state at 1.7 Å isn't the lowest that was found. A structure with one of the film's atoms moved by over 1.5 Å lies 0.22 eV lower, in rev-vdW-DF2 on the structures' mesh, and such structures weren't sought for themselves. The state at 4.0 Å isn't the lowest that was found. A structure with one of the film's atoms moved by over 1.5 Å lies 0.71 eV lower, in rev-vdW-DF2 on the structures' mesh, and such structures weren't sought for themselves.", "rev-vdW-DF2": 1.72, "RPBE": 1.75, "BEEF-vdW": 1.66, "r²SCAN+rVV10": 2.05}, {"member": "Ni at 1.4 and 4.3 Å in NiAl(100)", "note": "The clean slab may be a magnet, as its test with spin gave no usable energy. The state at 1.4 Å isn't the lowest that was found. A structure with one of the film's atoms moved by over 1.5 Å lies 0.59 eV lower, in rev-vdW-DF2 on the structures' mesh, and such structures weren't sought for themselves.", "rev-vdW-DF2": 2.08, "RPBE": 2.06, "BEEF-vdW": 2.06, "r²SCAN+rVV10": 2.42}, {"member": "Pd at 0.0 and 3.9 Å in Pd(100)", "rev-vdW-DF2": -3.76, "RPBE": -3.61, "BEEF-vdW": -3.72, "r²SCAN+rVV10": -3.88}, {"member": "Pd at 0.0 and 4.5 Å in Pd(111)", "rev-vdW-DF2": -3.81, "RPBE": -3.66, "BEEF-vdW": -3.76, "r²SCAN+rVV10": -3.94}, {"member": "Pt at 0.0 and 4.6 Å in Pt(111)", "rev-vdW-DF2": -4.28, "RPBE": -4.1, "BEEF-vdW": -4.2, "r²SCAN+rVV10": -4.55}, {"member": "Pt at 1.0 and 4.0 Å in PtSi(011)", "note": "At 1.0 Å the guest lies 0.8 Å off the site, beside or over the vacancy, rather than in it.", "RPBE": 0.5}, {"member": "Rh at 0.0 and 3.7 Å in Rh(100)", "rev-vdW-DF2": -1.93, "RPBE": -1.83, "BEEF-vdW": -2.0, "r²SCAN+rVV10": -1.98}, {"member": "Rh at 0.0 and 4.3 Å in Rh(111)", "rev-vdW-DF2": -1.99, "RPBE": -1.87, "BEEF-vdW": -2.06, "r²SCAN+rVV10": -2.06}, {"member": "Rh at 0.0 and 4.5 Å in Rh(211)", "rev-vdW-DF2": -1.89, "RPBE": -1.78, "BEEF-vdW": -1.97, "r²SCAN+rVV10": -1.95}, {"member": "Rh at 0.0 and 5.2 Å in Rh(110)", "note": "The state at 5.2 Å may be a magnet, as its test with spin gave no usable energy.", "rev-vdW-DF2": -2.14, "RPBE": -2.01, "BEEF-vdW": -2.22, "r²SCAN+rVV10": -2.23}, {"member": "Rh at 0.2 and 4.3 Å in RhAl(110)", "rev-vdW-DF2": 2.27, "RPBE": 2.31, "BEEF-vdW": 2.3, "r²SCAN+rVV10": 2.53}, {"member": "Rh at 0.5 and 3.3 Å in MnP-type RhSi(011)", "note": "At 0.5 Å the guest lies 0.9 Å off the site, beside or over the vacancy, rather than in it."}, {"member": "Ru at 0.0 and 3.9 Å in Ru(10-15)"}, {"member": "Ru at 0.0 and 4.2 Å in Ru(0001)", "rev-vdW-DF2": -0.2, "RPBE": -0.09}, {"member": "Ru at 0.0 and 4.2 Å in RuAl(110)"}, {"member": "Ru at 0.0 and 4.6 Å in Ru(10-10)"}, {"member": "Ru at 0.2 and 4.2 Å in CsCl-type RuSi(110)", "rev-vdW-DF2": 1.2, "RPBE": 1.41, "BEEF-vdW": 1.36, "r²SCAN+rVV10": 1.67}, {"member": "Ru at 1.3 and 4.3 Å in RuAl(100)", "RPBE": 0.3, "r²SCAN+rVV10": 0.3}, {"member": "Si at 0.0 and 3.8 Å in CoSi₂(110)"}, {"member": "Si at 0.0 and 4.1 Å in NbSi₂(10-12)", "rev-vdW-DF2": 1.21, "RPBE": 1.36, "BEEF-vdW": 1.3, "r²SCAN+rVV10": 1.31}, {"member": "Si at 0.0 and 4.2 Å in CsCl-type RuSi(110)"}, {"member": "Si at 0.0 and 4.2 Å in MnP-type RhSi(011)"}, {"member": "Si at 0.0 and 4.2 Å in TaSi₂(10-12)", "rev-vdW-DF2": 1.25, "RPBE": 1.41, "BEEF-vdW": 1.37, "r²SCAN+rVV10": 1.4}, {"member": "Si at 0.0 and 4.4 Å in C54-TiSi₂(111)", "note": "The state at 0.6 Å isn't the lowest that was found.", "BEEF-vdW": 1.0}, {"member": "Si at 0.0 and 4.4 Å in CoSi(100)", "note": "The clean slab may be a magnet, as its test with spin gave no usable energy."}, {"member": "Si at 0.0 and 4.4 Å in tetragonal MoSi₂(112)", "BEEF-vdW": 0.9}, {"member": "Si at 0.0 and 4.4 Å in tetragonal WSi₂(112)"}, {"member": "Si at 0.0 and 4.5 Å in tetragonal MoSi₂(110)", "RPBE": 1.25, "BEEF-vdW": 1.18, "r²SCAN+rVV10": 1.23}, {"member": "Si at 0.0 and 4.6 Å in C54-TiSi₂(131)", "note": "The state at 0.5 Å has one of the film's atoms 1.2 Å off its site, so its energy includes that rearrangement."}, {"member": "Si at 0.0 and 4.6 Å in NiSi₂(111)"}, {"member": "Si at 0.0 and 4.9 Å in NiSi(111)", "rev-vdW-DF2": 0.05, "RPBE": 0.1, "BEEF-vdW": -0.03, "r²SCAN+rVV10": 0.09}, {"member": "Si at 0.0 and 5.0 Å in NiSi(010)"}, {"member": "Si at 0.0 and 5.4 Å in C49-TiSi₂(021)"}, {"member": "Si at 0.0 and 5.6 Å in ZrSi₂(021)", "note": "At 5.6 Å the guest lies 1.0 Å off the site, beside or over the vacancy, rather than in it. The state at 0.4 Å may be a magnet, as its test with spin gave no usable energy.", "rev-vdW-DF2": 1.21, "RPBE": 1.28, "BEEF-vdW": 1.21, "r²SCAN+rVV10": 1.22}, {"member": "Si at 0.0 and 6.1 Å in CoSi₂(111)"}, {"member": "Si at 0.4 and 5.4 Å in ScSi(010)", "note": "The state at 0.4 Å may be a magnet, as its test with spin gave no usable energy. The state at 2.1 Å has one of the film's atoms 1.5 Å off its site, so its energy includes that rearrangement. The state at 5.4 Å may be a magnet, as its test with spin gave no usable energy.", "rev-vdW-DF2": 3.15, "RPBE": 3.11, "BEEF-vdW": 3.12, "r²SCAN+rVV10": 3.33}, {"member": "Si at 0.6 and 3.5 Å in δ-Ni₂Si(100)", "note": "The clean slab may be a magnet, as its test with spin gave no usable energy. The state at 3.1 Å may be a magnet, as its test with spin gave no usable energy. The state at 3.1 Å isn't the lowest that was found. A structure with one of the film's atoms moved by over 1.5 Å lies 0.15 eV lower, in rev-vdW-DF2 on the structures' mesh, and such structures weren't sought for themselves."}, {"member": "Ta at 0.6 and 3.7 Å in ε-TaN(10-11)", "rev-vdW-DF2": -1.25, "RPBE": -1.18, "BEEF-vdW": -1.31, "r²SCAN+rVV10": -1.27}, {"member": "Ta at 0.8 and 4.2 Å in TaSi₂(10-12)"}, {"member": "Ta at 1.3 and 4.0 Å in Al₃Ta(110)", "RPBE": -0.03, "BEEF-vdW": -0.05, "r²SCAN+rVV10": 0.1}, {"member": "Ti at 0.0 and 4.5 Å in Ti(0001)", "note": "The clean slab is 0.02 eV lower with spin in rev-vdW-DF2, with a moment of 5.1 μB. Every method's energy includes that gain, and the structure wasn't relaxed with it.", "rev-vdW-DF2": 0.2, "BEEF-vdW": 0.2}, {"member": "Ti at 0.0 and 4.6 Å in C54-TiSi₂(131)"}, {"member": "Ti at 0.4 and 5.1 Å in TiSi(210)"}, {"member": "Ti at 1.0 and 4.7 Å in C54-TiSi₂(111)"}, {"member": "Ti at 1.3 and 4.0 Å in Al₃Ti(110)"}, {"member": "Ti at 1.3 and 4.2 Å in γ-TiAl(110)"}, {"member": "W at 0.0 and 4.4 Å in W(110)", "rev-vdW-DF2": -0.02, "BEEF-vdW": 0.08}, {"member": "W at 0.0 and 4.6 Å in W(100)"}, {"member": "Zr at 1.1 and 4.6 Å in ZrSi₂(021)"}]}, {"quantity": "the energy at the outer site over that at the inner, in eV", "methods_and_checks": ["Plane-wave PAW DFT in VASP 6.6.1, with its usual datasets at 450 eV. rev-vdW-DF2 made the structures, from the proposals of the learned potential PET-MAD. RPBE, BEEF-vdW and r²SCAN+rVV10 are single points on those, with all lengths scaled to each one's own lattice. The face is an ideal one, in a small cell with no other defect, and energies are electronic unless they say otherwise. The outer site is that element's outermost, and the inner one the deepest that was calculated on the same sublattice, each with its depth under the face's outermost atoms. B, C, N, O, P, S, the halogens, Ga, As, In and Sb are counted from their hydrides less H2, H from H2, Mn from its free atom, and the rest from their solids. Our check against measurements, mostly quoted ones, had only lone atoms in pure metals, with no halogen and only two on a lattice site. It added the interstitials' zero-point energies. For the deepest H's energy against the enthalpy of solution in the bulk, in 14 cases (H), rev-vdW-DF2 was off by a mean 0.11 eV (24% of their mean size), and by 21% in the changes between them, which met our mark. The first figure is 42% in RPBE, 52% in BEEF-vdW and 23% in r²SCAN+rVV10. For the face's state against the deepest, beside the enthalpy of segregation, in 15 cases (C, S, Si and H), rev-vdW-DF2 was off by a mean 0.29 eV (23% of their mean size), and by 56% in the changes between them, which missed our mark. The first figure is 25% in RPBE, 25% in BEEF-vdW and 30% in r²SCAN+rVV10. Those on a lattice site were off by 0.70 eV (50%) and 0.75 eV (79%), against measurements that we had marked beforehand as weak."], "members": [{"member": "Al at 0.0 and 4.1 Å in CoAl(110)"}, {"member": "Al at 0.0 and 4.2 Å in NiAl(110)", "rev-vdW-DF2": -0.73}, {"member": "Al at 0.0 and 4.3 Å in RhAl(110)", "BEEF-vdW": -0.45}, {"member": "Al at 0.0 and 4.4 Å in IrAl(110)", "BEEF-vdW": -0.5}, {"member": "Al at 0.0 and 4.7 Å in θ-CuAl₂(001)", "note": "The state at 0.0 Å may be a magnet, as its test with spin gave no usable energy.", "RPBE": 0.06, "BEEF-vdW": 0.05, "r²SCAN+rVV10": -0.02}, {"member": "Al at 0.0 and 4.9 Å in Al₃Sc(111)", "RPBE": -0.46}, {"member": "Al at 0.0 and 5.3 Å in Al₃Ta(110)", "BEEF-vdW": -0.69, "r²SCAN+rVV10": -0.76}, {"member": "Al at 0.0 and 5.4 Å in Al₃Ti(110)", "BEEF-vdW": -0.69, "r²SCAN+rVV10": -0.76}, {"member": "Al at 0.0 and 5.5 Å in γ-TiAl(110)", "rev-vdW-DF2": -1.26, "RPBE": -1.37, "BEEF-vdW": -1.37, "r²SCAN+rVV10": -1.52}, {"member": "Al at 0.0 and 5.7 Å in NiAl(100)", "note": "The clean slab may be a magnet, as its test with spin gave no usable energy.", "rev-vdW-DF2": -1.25, "RPBE": -1.35, "BEEF-vdW": -1.34, "r²SCAN+rVV10": -1.59}, {"member": "Al at 0.0 and 5.8 Å in RuAl(100)", "rev-vdW-DF2": -0.71}, {"member": "Co at 0.0 and 4.0 Å in Co(0001)", "rev-vdW-DF2": -1.33, "RPBE": -1.15, "BEEF-vdW": -1.14, "r²SCAN+rVV10": -1.42}, {"member": "Co at 0.1 and 4.3 Å in CoSi(100)", "note": "At 0.1 Å the guest lies 0.8 Å off the site, beside or over the vacancy, rather than in it. The clean slab may be a magnet, as its test with spin gave no usable energy.", "rev-vdW-DF2": -2.39, "RPBE": -2.35, "BEEF-vdW": -2.41, "r²SCAN+rVV10": -2.93}, {"member": "Co at 0.2 and 4.1 Å in CoAl(110)", "note": "At 0.2 Å the guest lies 0.9 Å off the site, beside or over the vacancy, rather than in it. The state at 2.1 Å may be a magnet, as its test with spin gave no usable energy.", "rev-vdW-DF2": -2.26, "RPBE": -2.19, "BEEF-vdW": -2.2, "r²SCAN+rVV10": -2.82}, {"member": "Co at 0.7 and 3.8 Å in CoSi₂(111)", "note": "At 0.7 Å the guest lies 0.8 Å off the site, beside or over the vacancy, rather than in it. At 3.8 Å the guest lies 0.8 Å off the site, beside or over the vacancy, rather than in it. The state at 0.7 Å isn't the lowest that was found. A structure with one of the film's atoms moved by over 1.5 Å lies 0.21 eV lower, in rev-vdW-DF2 on the structures' mesh, and such structures weren't sought for themselves. The state at 3.8 Å has one of the film's atoms 1.2 Å off its site, so its energy includes that rearrangement.", "rev-vdW-DF2": -1.24, "RPBE": -1.12, "BEEF-vdW": -1.21, "r²SCAN+rVV10": -1.23}, {"member": "Cu at 0.0 and 3.7 Å in Cu(110)", "r²SCAN+rVV10": -0.85}, {"member": "Cu at 0.0 and 4.1 Å in Cu(111)", "rev-vdW-DF2": -0.46, "RPBE": -0.3, "r²SCAN+rVV10": -0.7}, {"member": "Cu at 1.0 and 3.5 Å in θ-CuAl₂(001)", "note": "At 1.0 Å the guest lies 0.9 Å off the site, beside or over the vacancy, rather than in it. At 3.5 Å the guest lies 1.0 Å off the site, beside or over the vacancy, rather than in it. The state at 1.0 Å has a whole plane of the film shifted sideways by 0.3 Å, so its energy may depend on the slab's size. The state at 3.5 Å isn't the lowest that was found. A structure with whole planes of the film slid sideways lies 0.43 eV lower, in rev-vdW-DF2 on the structures' mesh, and such structures weren't sought for themselves.", "rev-vdW-DF2": -1.05, "r²SCAN+rVV10": -1.25}, {"member": "Ir at 0.0 and 3.8 Å in Ir(100)"}, {"member": "Ir at 0.0 and 4.4 Å in Ir(111)", "rev-vdW-DF2": -0.71}, {"member": "Ir at 0.0 and 4.6 Å in Ir(211)", "note": "The state at 0.0 Å may be a magnet, as its test with spin gave no usable energy.", "rev-vdW-DF2": -1.25, "RPBE": -1.12, "r²SCAN+rVV10": -1.31}, {"member": "Ir at 0.3 and 4.4 Å in IrAl(110)", "rev-vdW-DF2": -1.67, "RPBE": -1.6, "BEEF-vdW": -1.55, "r²SCAN+rVV10": -1.91}, {"member": "Mo at 0.0 and 4.0 Å in Mo(321)", "rev-vdW-DF2": -1.18, "RPBE": -1.11, "BEEF-vdW": -1.11, "r²SCAN+rVV10": -1.28}, {"member": "Mo at 0.0 and 4.4 Å in Mo(110)"}, {"member": "Mo at 0.0 and 4.6 Å in Mo(100)", "note": "The state at 0.0 Å may be a magnet, as its test with spin gave no usable energy.", "rev-vdW-DF2": -2.11, "RPBE": -2.07, "BEEF-vdW": -2.02, "r²SCAN+rVV10": -2.31}, {"member": "Mo at 0.6 and 4.1 Å in Mo₃Si(110)", "rev-vdW-DF2": -1.26, "RPBE": -1.31, "BEEF-vdW": -1.26, "r²SCAN+rVV10": -1.41}, {"member": "Mo at 1.1 and 5.0 Å in tetragonal MoSi₂(112)", "rev-vdW-DF2": -0.88, "RPBE": -0.89, "BEEF-vdW": -0.9, "r²SCAN+rVV10": -1.05}, {"member": "Mo at 1.2 and 4.6 Å in hexagonal MoSi₂(10-11)", "rev-vdW-DF2": -0.8, "BEEF-vdW": -0.85, "r²SCAN+rVV10": -1.0}, {"member": "N at 0.0 and 4.3 Å in TiN(100)", "note": "At 0.0 Å the guest lies 1.8 Å off the site, beside or over the vacancy, rather than in it. At 4.3 Å the guest lies 1.0 Å off the site, beside or over the vacancy, rather than in it. The state at 0.0 Å is 0.11 eV lower with spin in rev-vdW-DF2, with a moment of 2.4 μB. Every method's energy includes that gain, and the structure wasn't relaxed with it. The state at 0.0 Å isn't the lowest that was found. A structure with the guest over 2.4 Å from the site lies 0.72 eV lower, in rev-vdW-DF2 on the structures' mesh, and such structures weren't sought for themselves. The state at 2.1 Å may be a magnet, as its test with spin gave no usable energy. The state at 2.1 Å isn't the lowest that was found. A structure with one of the film's atoms moved by over 1.5 Å lies 5.71 eV lower, in rev-vdW-DF2 on the structures' mesh, and such structures weren't sought for themselves.", "rev-vdW-DF2": -5.8, "RPBE": -5.72, "BEEF-vdW": -5.72, "r²SCAN+rVV10": -6.16}, {"member": "Nb at 0.0 and 4.6 Å in Nb(110)"}, {"member": "Ni at 0.0 and 4.0 Å in Ni(111)", "rev-vdW-DF2": -0.89, "BEEF-vdW": -0.7, "r²SCAN+rVV10": -1.0}, {"member": "Ni at 0.0 and 4.4 Å in δ-Ni₂Si(100)", "note": "The clean slab may be a magnet, as its test with spin gave no usable energy. The state at 0.7 Å may be a magnet, as its test with spin gave no usable energy. The state at 3.8 Å has a whole plane of the film shifted sideways by 0.3 Å, so its energy may depend on the slab's size.", "r²SCAN+rVV10": -1.48}, {"member": "Ni at 0.1 and 5.0 Å in NiSi(010)", "note": "At 0.1 Å the guest lies 1.1 Å off the site, beside or over the vacancy, rather than in it. The state at 0.1 Å isn't the lowest that was found. A structure with one of the film's atoms moved by over 1.5 Å lies 0.05 eV lower, in rev-vdW-DF2 on the structures' mesh, and such structures weren't sought for themselves. The state at 3.3 Å isn't the lowest that was found. A structure with one of the film's atoms moved by over 1.5 Å lies 1.23 eV lower, in rev-vdW-DF2 on the structures' mesh, and such structures weren't sought for themselves.", "rev-vdW-DF2": -2.64, "RPBE": -2.52, "BEEF-vdW": -2.51, "r²SCAN+rVV10": -3.13}, {"member": "Ni at 0.2 and 4.2 Å in NiAl(110)", "note": "At 0.2 Å the guest lies 0.9 Å off the site, beside or over the vacancy, rather than in it.", "rev-vdW-DF2": -1.48, "RPBE": -1.47, "BEEF-vdW": -1.44, "r²SCAN+rVV10": -1.82}, {"member": "Ni at 0.3 and 4.0 Å in NiSi(111)", "note": "At 0.3 Å the guest lies 1.4 Å off the site, beside or over the vacancy, rather than in it. The state at 0.3 Å has one of the film's atoms 1.3 Å off its site, so its energy includes that rearrangement. The state at 1.7 Å has one of the film's atoms 1.3 Å off its site, so its energy includes that rearrangement. The state at 1.7 Å isn't the lowest that was found. A structure with one of the film's atoms moved by over 1.5 Å lies 0.22 eV lower, in rev-vdW-DF2 on the structures' mesh, and such structures weren't sought for themselves. The state at 4.0 Å isn't the lowest that was found. A structure with one of the film's atoms moved by over 1.5 Å lies 0.71 eV lower, in rev-vdW-DF2 on the structures' mesh, and such structures weren't sought for themselves.", "rev-vdW-DF2": -1.89, "RPBE": -1.96, "BEEF-vdW": -1.97, "r²SCAN+rVV10": -2.29}, {"member": "Ni at 1.4 and 4.3 Å in NiAl(100)", "note": "The clean slab may be a magnet, as its test with spin gave no usable energy. The state at 1.4 Å isn't the lowest that was found. A structure with one of the film's atoms moved by over 1.5 Å lies 0.59 eV lower, in rev-vdW-DF2 on the structures' mesh, and such structures weren't sought for themselves."}, {"member": "Pd at 0.0 and 3.9 Å in Pd(100)", "RPBE": 0.46}, {"member": "Pd at 0.0 and 4.5 Å in Pd(111)"}, {"member": "Pt at 0.0 and 4.6 Å in Pt(111)"}, {"member": "Pt at 1.0 and 4.0 Å in PtSi(011)", "note": "At 1.0 Å the guest lies 0.8 Å off the site, beside or over the vacancy, rather than in it.", "rev-vdW-DF2": -0.45, "RPBE": -0.4, "r²SCAN+rVV10": -0.63}, {"member": "Rh at 0.0 and 3.7 Å in Rh(100)", "r²SCAN+rVV10": -0.9}, {"member": "Rh at 0.0 and 4.3 Å in Rh(111)"}, {"member": "Rh at 0.0 and 4.5 Å in Rh(211)", "RPBE": -0.73}, {"member": "Rh at 0.0 and 5.2 Å in Rh(110)", "note": "The state at 5.2 Å may be a magnet, as its test with spin gave no usable energy.", "rev-vdW-DF2": -0.9, "RPBE": -0.69}, {"member": "Rh at 0.2 and 4.3 Å in RhAl(110)", "rev-vdW-DF2": -1.5, "RPBE": -1.42, "BEEF-vdW": -1.36, "r²SCAN+rVV10": -1.76}, {"member": "Rh at 0.5 and 3.3 Å in MnP-type RhSi(011)", "note": "At 0.5 Å the guest lies 0.9 Å off the site, beside or over the vacancy, rather than in it.", "rev-vdW-DF2": -0.5}, {"member": "Ru at 0.0 and 3.9 Å in Ru(10-15)", "rev-vdW-DF2": -1.63, "RPBE": -1.43, "BEEF-vdW": -1.4, "r²SCAN+rVV10": -1.69}, {"member": "Ru at 0.0 and 4.2 Å in Ru(0001)", "rev-vdW-DF2": -1.57, "RPBE": -1.45, "BEEF-vdW": -1.38, "r²SCAN+rVV10": -1.67}, {"member": "Ru at 0.0 and 4.2 Å in RuAl(110)", "rev-vdW-DF2": -1.44, "RPBE": -1.35, "BEEF-vdW": -1.28, "r²SCAN+rVV10": -1.57}, {"member": "Ru at 0.0 and 4.6 Å in Ru(10-10)", "rev-vdW-DF2": -1.67, "RPBE": -1.52, "BEEF-vdW": -1.45, "r²SCAN+rVV10": -1.77}, {"member": "Ru at 0.2 and 4.2 Å in CsCl-type RuSi(110)", "rev-vdW-DF2": -2.12, "RPBE": -2.1, "BEEF-vdW": -2.05, "r²SCAN+rVV10": -2.53}, {"member": "Ru at 1.3 and 4.3 Å in RuAl(100)"}, {"member": "Si at 0.0 and 3.8 Å in CoSi₂(110)", "BEEF-vdW": -0.9, "r²SCAN+rVV10": -1.14}, {"member": "Si at 0.0 and 4.1 Å in NbSi₂(10-12)", "rev-vdW-DF2": -0.76, "RPBE": -0.8}, {"member": "Si at 0.0 and 4.2 Å in CsCl-type RuSi(110)", "rev-vdW-DF2": -0.16}, {"member": "Si at 0.0 and 4.2 Å in MnP-type RhSi(011)", "rev-vdW-DF2": -1.32, "RPBE": -1.27, "BEEF-vdW": -1.3, "r²SCAN+rVV10": -1.5}, {"member": "Si at 0.0 and 4.2 Å in TaSi₂(10-12)", "BEEF-vdW": -0.9}, {"member": "Si at 0.0 and 4.4 Å in C54-TiSi₂(111)", "note": "The state at 0.6 Å isn't the lowest that was found.", "rev-vdW-DF2": -0.85, "BEEF-vdW": -0.9}, {"member": "Si at 0.0 and 4.4 Å in CoSi(100)", "note": "The clean slab may be a magnet, as its test with spin gave no usable energy.", "r²SCAN+rVV10": -1.31}, {"member": "Si at 0.0 and 4.4 Å in tetragonal MoSi₂(112)", "rev-vdW-DF2": -1.8, "RPBE": -1.91, "BEEF-vdW": -1.92, "r²SCAN+rVV10": -2.03}, {"member": "Si at 0.0 and 4.4 Å in tetragonal WSi₂(112)", "rev-vdW-DF2": -1.99, "RPBE": -2.12, "BEEF-vdW": -2.15, "r²SCAN+rVV10": -2.29}, {"member": "Si at 0.0 and 4.5 Å in tetragonal MoSi₂(110)", "rev-vdW-DF2": -1.52, "RPBE": -1.57, "BEEF-vdW": -1.59, "r²SCAN+rVV10": -1.59}, {"member": "Si at 0.0 and 4.6 Å in C54-TiSi₂(131)", "note": "The state at 0.5 Å has one of the film's atoms 1.2 Å off its site, so its energy includes that rearrangement.", "BEEF-vdW": -0.45, "r²SCAN+rVV10": -0.4}, {"member": "Si at 0.0 and 4.6 Å in NiSi₂(111)"}, {"member": "Si at 0.0 and 4.9 Å in NiSi(111)", "rev-vdW-DF2": -1.0, "r²SCAN+rVV10": -1.2}, {"member": "Si at 0.0 and 5.0 Å in NiSi(010)", "rev-vdW-DF2": -1.26, "RPBE": -1.28, "BEEF-vdW": -1.3, "r²SCAN+rVV10": -1.46}, {"member": "Si at 0.0 and 5.4 Å in C49-TiSi₂(021)", "rev-vdW-DF2": -1.16, "RPBE": -1.22, "BEEF-vdW": -1.25, "r²SCAN+rVV10": -1.28}, {"member": "Si at 0.0 and 5.6 Å in ZrSi₂(021)", "note": "At 5.6 Å the guest lies 1.0 Å off the site, beside or over the vacancy, rather than in it. The state at 0.4 Å may be a magnet, as its test with spin gave no usable energy.", "rev-vdW-DF2": -0.6, "RPBE": -0.6}, {"member": "Si at 0.0 and 6.1 Å in CoSi₂(111)", "BEEF-vdW": -0.8}, {"member": "Si at 0.4 and 5.4 Å in ScSi(010)", "note": "The state at 0.4 Å may be a magnet, as its test with spin gave no usable energy. The state at 2.1 Å has one of the film's atoms 1.5 Å off its site, so its energy includes that rearrangement. The state at 5.4 Å may be a magnet, as its test with spin gave no usable energy."}, {"member": "Si at 0.6 and 3.5 Å in δ-Ni₂Si(100)", "note": "The clean slab may be a magnet, as its test with spin gave no usable energy. The state at 3.1 Å may be a magnet, as its test with spin gave no usable energy. The state at 3.1 Å isn't the lowest that was found. A structure with one of the film's atoms moved by over 1.5 Å lies 0.15 eV lower, in rev-vdW-DF2 on the structures' mesh, and such structures weren't sought for themselves."}, {"member": "Ta at 0.6 and 3.7 Å in ε-TaN(10-11)", "rev-vdW-DF2": -0.69, "r²SCAN+rVV10": -0.71}, {"member": "Ta at 0.8 and 4.2 Å in TaSi₂(10-12)", "RPBE": -0.76}, {"member": "Ta at 1.3 and 4.0 Å in Al₃Ta(110)"}, {"member": "Ti at 0.0 and 4.5 Å in Ti(0001)", "note": "The clean slab is 0.02 eV lower with spin in rev-vdW-DF2, with a moment of 5.1 μB. Every method's energy includes that gain, and the structure wasn't relaxed with it.", "RPBE": -0.54}, {"member": "Ti at 0.0 and 4.6 Å in C54-TiSi₂(131)", "rev-vdW-DF2": -1.14, "RPBE": -1.14, "r²SCAN+rVV10": -1.29}, {"member": "Ti at 0.4 and 5.1 Å in TiSi(210)", "r²SCAN+rVV10": -0.54}, {"member": "Ti at 1.0 and 4.7 Å in C54-TiSi₂(111)", "BEEF-vdW": -0.6}, {"member": "Ti at 1.3 and 4.0 Å in Al₃Ti(110)", "rev-vdW-DF2": -0.02, "RPBE": -0.01, "BEEF-vdW": -0.02, "r²SCAN+rVV10": -0.01}, {"member": "Ti at 1.3 and 4.2 Å in γ-TiAl(110)", "r²SCAN+rVV10": -0.2}, {"member": "W at 0.0 and 4.4 Å in W(110)", "r²SCAN+rVV10": -1.22}, {"member": "W at 0.0 and 4.6 Å in W(100)", "rev-vdW-DF2": -2.71, "RPBE": -2.7, "BEEF-vdW": -2.69, "r²SCAN+rVV10": -2.99}, {"member": "Zr at 1.1 and 4.6 Å in ZrSi₂(021)"}]}]}